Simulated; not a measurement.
{"formula": "Cu2ZnGeS4", "space_group": "I-42m", "property": "phonon spectrum", "method": {"name": "harmonic phonons by finite displacements in r²SCAN", "program": "The DFT code for the forces and phonopy 4.13 for the interpolation, with our own scripts for the force constants and sums", "known_error": "In our tests of r²SCAN on insulators without moments, the highest optical frequency at Γ, without any longitudinal shift, was typically 1.3% from the measured one (91 crystals) and the entropy at 298 K 1.2% (62), with nine in ten within about 6 and 4%, but one soft polar mode was 30% too low."}, "notes": ["The force constants are from frozen waves at 4 distinct wavevectors, on a superlattice that is at least 10 Å across.", "The LO–TO splitting is from Born charges and ε∞ found by perturbation theory with r²SCAN.", "The optical frequencies at Γ are without the shift of the longitudinal modes.", "The sums over the modes are given whether or not the crystal survives to each temperature, and leave out anharmonicity and thermal expansion.", "An instability between the calculated wavevectors could be missed, as could a weak one to a uniform strain.", "The Debye temperature is that of a Debye spectrum with the same mean frequency, and can lie far from the usual one, which rests on the sound waves.", "The dispersion's lines are in the reciprocal axes of the conventional cell, and run from Γ up to the wave that doubles the primitive cell. A point with * is interpolated, which is least sure for the lowest branches, and can make a real mode imaginary. At ζ = 0 the longitudinal modes have their shift for that direction.", "Wavevectors q are in the reciprocal axes of the conventional cell.", "The remaining notes are on the crystal's structure and ground state.", "r²SCAN puts Cu's and Ag's filled d levels too high, so such a compound's gap is typically 0.6 to 1.1 eV too narrow, and can close."], "structure": {"cell": {"a": 5.28, "c": 10.626}, "sites": [["Cu", "4d", 0, 0.5, 0.25], ["Zn", "2a", 0, 0, 0], ["Ge", "2b", 0, 0, 0.5], ["S", "8i", 0.2422, 0.2422, 0.373]], "relaxed_in": "r²SCAN", "starting_structure": "a calculated one from the Materials Project"}, "values": {"has_imaginary_modes": false, "highest_frequency_cm-1": 392, "optical_frequencies_at_gamma_cm-1": [83, 83, 92, 112, 112, 112, 170, 177, 177, 256, 256, 291, 291, 294, 309, 309, 324, 336, 356, 356, 373], "highest_longitudinal_frequency_at_gamma_cm-1": 386, "frequencies_at_zone_boundary_cm-1": {"q = (1/2, 1/2, 0)": [63, 69, 72, 73, 76, 82, 102, 105, 151, 165, 170, 181, 255, 266, 274, 280, 298, 309, 315, 326, 344, 356, 357, 383], "q = (0, 0, 1)": [70, 70, 78, 78, 78, 99, 99, 100, 127, 147, 184, 184, 265, 265, 284, 284, 295, 298, 307, 326, 341, 358, 358, 392], "q = (1/2, 0, 1/2)": [72, 74, 80, 81, 95, 103, 115, 116, 144, 151, 167, 169, 273, 275, 284, 285, 296, 299, 307, 313, 330, 360, 374, 380]}, "dispersion_cm-1": {"(ζ, 0, 0)": {"ζ = 0": [0, 0, 0, 83, 84, 92, 112, 112, 112, 170, 177, 178, 256, 267, 291, 294, 301, 309, 309, 324, 336, 356, 373, 376], "ζ = 1/4*": [46, 52, 74, 85, 88, 93, 105, 110, 117, 170, 172, 174, 264, 274, 281, 293, 294, 310, 312, 319, 331, 358, 371, 380], "ζ = 1/2*": [72, 73, 81, 81, 97, 103, 115, 116, 138, 157, 164, 171, 271, 280, 282, 286, 294, 300, 307, 311, 331, 360, 373, 381], "ζ = 3/4*": [69, 75, 78, 88, 88, 101, 101, 108, 135, 152, 174, 179, 269, 273, 279, 286, 295, 297, 309, 316, 334, 359, 371, 385], "ζ = 1": [70, 70, 78, 78, 78, 99, 99, 100, 127, 147, 184, 184, 265, 265, 284, 284, 295, 298, 307, 326, 341, 358, 358, 392]}, "(ζ, ζ, 0)": {"ζ = 0": [0, 0, 0, 83, 84, 92, 112, 112, 112, 170, 177, 178, 256, 267, 291, 294, 301, 309, 309, 324, 336, 356, 373, 376], "ζ = 1/8*": [28, 37, 59, 83, 89, 90, 107, 109, 117, 170, 173, 178, 257, 273, 287, 292, 294, 310, 315, 323, 333, 356, 371, 379], "ζ = 1/4*": [49, 70, 82, 85, 86, 97, 99, 113, 121, 162, 170, 179, 260, 279, 280, 285, 290, 307, 316, 323, 332, 357, 368, 382], "ζ = 3/8*": [62, 75, 76, 79, 86, 87, 97, 106, 144, 160, 171, 180, 259, 268, 277, 279, 301, 304, 315, 325, 339, 357, 362, 383], "ζ = 1/2": [63, 69, 72, 73, 76, 82, 102, 105, 151, 165, 170, 181, 255, 266, 274, 280, 298, 309, 315, 326, 344, 356, 357, 383]}, "(0, 0, ζ)": {"ζ = 0": [0, 0, 0, 83, 83, 92, 112, 112, 112, 171, 177, 177, 256, 256, 291, 291, 294, 309, 319, 324, 336, 356, 356, 386], "ζ = 1/4*": [24, 24, 40, 83, 83, 90, 111, 111, 111, 170, 178, 178, 257, 257, 290, 290, 295, 308, 315, 325, 338, 356, 356, 387], "ζ = 1/2*": [45, 45, 76, 82, 82, 85, 106, 106, 108, 165, 181, 181, 260, 260, 288, 288, 296, 306, 308, 325, 340, 357, 357, 389], "ζ = 3/4*": [62, 62, 80, 80, 80, 99, 101, 101, 113, 156, 183, 183, 263, 263, 285, 285, 297, 298, 307, 325, 341, 358, 358, 392], "ζ = 1": [70, 70, 78, 78, 78, 99, 99, 100, 127, 147, 184, 184, 265, 265, 284, 284, 295, 298, 307, 326, 341, 358, 358, 392]}}, "density_of_states": {"bin_width_cm-1": 20, "percent_of_modes": [0, 0, 2, 10, 12, 10, 1, 3, 10, 0, 0, 0, 1, 10, 10, 11, 5, 5, 4, 4]}, "mean_frequency_cm-1": 213, "mean_frequency_by_element_cm-1": {"Cu": 121, "Zn": 142, "Ge": 202, "S": 278}, "debye_temperature_of_the_mean_frequency_K": 408, "widest_gap_cm-1": 71, "branch_groups": [{"branches": 12, "range_cm-1": [0, 184], "kinetic_energy_percent": {"Cu": 45, "Zn": 21, "Ge": 17, "S": 17}}, {"branches": 9, "range_cm-1": [255, 346], "kinetic_energy_percent": {"S": 87}}, {"branches": 3, "range_cm-1": [356, 392], "kinetic_energy_percent": {"S": 73, "Ge": 27}}], "zero_point_energy_meV_per_atom": 39.5, "vibrational_free_energy_meV_per_atom": {"50 K": 39, "100 K": 36, "200 K": 19, "298 K": -7, "600 K": -128, "1000 K": -348}, "vibrational_entropy_J_per_K_mol_atoms": {"50 K": 3.2, "100 K": 9.7, "200 K": 21.2, "298 K": 29.8, "600 K": 46.2, "1000 K": 58.8}, "isochoric_heat_capacity_J_per_K_mol_atoms": {"50 K": 6.2, "100 K": 13.0, "200 K": 20.0, "298 K": 22.5, "600 K": 24.3, "1000 K": 24.7}, "isochoric_specific_heat_at_298_K_J_per_g_K": 0.457, "mean_on_site_force_constant_N_per_m": {"Cu": 70, "Zn": 100, "Ge": 229, "S": 160}, "rms_displacement_along_one_axis_at_298_K_Å": {"Cu": 0.117, "Zn": 0.104, "Ge": 0.083, "S": 0.089}, "rms_displacement_along_one_axis_at_0_K_Å": {"Cu": 0.052, "Zn": 0.048, "Ge": 0.04, "S": 0.049}, "rms_displacement_by_axis_at_298_K_Å": {"Cu": {"c": 0.116, "perpendicular to c": 0.118}, "Zn": {"c": 0.107, "perpendicular to c": 0.102}, "Ge": {"c": 0.082, "perpendicular to c": 0.083}, "S": {"c": 0.088, "perpendicular to c": 0.09}}}, "measured": ["Measured: Debye temperature 340 K (polycrystal, from elastic constants, from ultrasonic pulse-echo speeds of sound)."], "ground_state": {"method": "r²SCAN", "program": "dft", "energy_above_hull_meV_per_atom": 0, "magnetic_order": "none"}, "notes_on_the_results": {"notes": ["The zone's boundary is listed only where a wave doubles the cell. The softest mode there has 78% of its kinetic energy on Cu and 22% on S, and moves the atoms mostly perpendicular to c. Cu moves furthest."]}, "run_times": {"this_property": ["r²SCAN single point (8 atoms, 8×8×8 k-mesh): 14 s on 4 vCPUs (AMD EPYC).", "r²SCAN single point, 34 runs: from 13 s (8 atoms, 8×8×8 k-mesh) to 1.7 min (16 atoms, 256 k-points) on 16 vCPUs, summing to 27 min.", "r²SCAN DFPT permittivity and Born charges with their ground state (8 atoms, 245 k-points, 2,400-point k-mesh for the field's response in a reduced basis): 5.5 min on 16 vCPUs (AMD EPYC).", "phonopy, phonon spectrum and thermal properties from given force constants (8 atoms): 2 s on 4 vCPUs (AMD EPYC).", "phonopy, phonon density of states from given force constants (8 atoms): 2 s on 4 vCPUs (AMD EPYC).", "phonopy, phonon dispersion from given force constants (8 atoms): 1 s on 4 vCPUs (AMD EPYC).", "Together these used 8.7 vCPU-hours."]}}